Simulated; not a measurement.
{"formula": "C4H8N10O6", "space_group": "P-1", "property": "relaxed structure and formation energy", "method": {"name": "r²SCAN+rVV10", "program": "dft", "known_error": "On molecular and organic crystals with hydrogen in our tests, none with a Hubbard U, it put 14 formation energies 0.1 eV per atom below their measured enthalpies, and made volumes 5% too small, on average. Its competing phases and elements may have used any of our builds. Put on one zero, their energies agreed within 0.13 meV per atom in nine of ten, but about one magnetic run in fifty ended in another state."}, "notes": ["The hull is built from a list of measured and predicted phases of these elements, in the same method. Most of those were relaxed by a learned potential and then loosely by DFT, which in a few left the potential's cell as it was.", "The formation energy leaves out zero-point energy, which matters with so much hydrogen, and in our tests those of compounds rich in N–H bonds lay 0.06 to 0.19 eV per atom below their measured enthalpies.", "The cohesive energy is relative to free atoms, and not to free molecules.", "An organic compound can lie far above the hull and still keep, since its bonds change only over high barriers.", "The groups are judged by their atoms' distances, and leave out bonds to metals.", "A label such as C1 counts that element's sites, in the structure's order.", "The formation energy is relative to graphite, H₂ molecules, O₂ molecules and N₂ molecules.", "In a crystal of molecules, the gap in r²SCAN+rVV10 was typically 35 to 45% narrower than by G₀W₀ in our tests."], "structure": {"cell": {"a": 7.334, "b": 8.425, "c": 9.801, "alpha": 72.76, "beta": 82.6, "gamma": 66.69}, "sites": [["C", "2i", 0.0195, 0.1595, 0.2238], ["C", "2i", 0.0386, 0.812, 0.6348], ["C", "2i", 0.0701, 0.7195, 0.9073], ["C", "2i", 0.2228, 0.5431, 0.9358], ["H", "2i", 0.2103, 0.6077, 0.3638], ["H", "2i", 0.2827, 0.4951, 0.233], ["H", "2i", 0.2809, 0.1187, 0.7051], ["H", "2i", 0.3432, 0.384, 0.4023], ["H", "2i", 0.4481, 0.5267, 0.3127], ["H", "2i", 0.4414, 0.1479, 0.7966], ["H", "2i", 0.4538, 0.9398, 0.8125], ["H", "2i", 0.4781, 0.9469, 0.3401], ["O", "2i", 0.0135, 0.2447, 0.86], ["O", "2i", 0.0389, 0.2407, 0.5641], ["O", "2i", 0.1766, 0.0329, 0.0598], ["O", "2i", 0.2669, 0.1656, 0.405], ["O", "2i", 0.3142, 0.7353, 0.4867], ["O", "2i", 0.3292, 0.8165, 0.6738], ["N", "2i", 0.0243, 0.205, 0.9895], ["N", "2i", 0.0905, 0.1998, 0.4486], ["N", "2i", 0.1625, 0.0154, 0.2015], ["N", "2i", 0.2351, 0.7861, 0.5939], ["N", "2i", 0.2922, 0.4393, 0.0657], ["N", "2i", 0.307, 0.4582, 0.8344], ["N", "2i", 0.3183, 0.5053, 0.3291], ["N", "2i", 0.4229, 0.2861, 0.0429], ["N", "2i", 0.4223, 0.0666, 0.7427], ["N", "2i", 0.4311, 0.2977, 0.9056]], "relaxed_in": "r²SCAN+rVV10", "before_relaxation": {"source": "a measured one from the Crystallography Open Database", "space_group": "P-1", "cell": {"a": 7.456, "b": 8.591, "c": 9.901, "alpha": 73.6, "beta": 83.43, "gamma": 65.47}, "sites": [["C", "2i", 0.0197, 0.1582, 0.2252], ["C", "2i", 0.0365, 0.8129, 0.6346], ["C", "2i", 0.0677, 0.7208, 0.9049], ["C", "2i", 0.2198, 0.542, 0.9334], ["H", "2i", 0.217, 0.6, 0.358], ["H", "2i", 0.274, 0.511, 0.2399], ["H", "2i", 0.297, 0.103, 0.711], ["H", "2i", 0.34, 0.4066, 0.3868], ["H", "2i", 0.42, 0.536, 0.304], ["H", "2i", 0.435, 0.134, 0.787], ["H", "2i", 0.447, 0.9541, 0.8086], ["H", "2i", 0.498, 0.958, 0.3297], ["O", "2i", 0.0171, 0.2411, 0.8657], ["O", "2i", 0.0406, 0.2391, 0.5631], ["O", "2i", 0.1736, 0.0306, 0.062], ["O", "2i", 0.2626, 0.1722, 0.402], ["O", "2i", 0.3112, 0.7286, 0.4911], ["O", "2i", 0.3252, 0.8144, 0.6737], ["N", "2i", 0.026, 0.2023, 0.9947], ["N", "2i", 0.0894, 0.2012, 0.4478], ["N", "2i", 0.16, 0.0122, 0.2046], ["N", "2i", 0.2325, 0.783, 0.5946], ["N", "2i", 0.2862, 0.4384, 0.062], ["N", "2i", 0.3039, 0.4611, 0.8317], ["N", "2i", 0.3106, 0.5134, 0.3225], ["N", "2i", 0.4184, 0.2851, 0.0377], ["N", "2i", 0.4212, 0.0604, 0.7441], ["N", "2i", 0.4281, 0.2983, 0.9019]]}}, "values": {"formation_energy_eV_per_atom": -0.126, "energy_above_hull_meV_per_atom": 534, "cohesive_energy_eV_per_atom": 4.22, "band_gap_eV": 2.41, "gap_is_direct": true, "least_direct_gap_eV": 2.41, "density_g_per_cm3": 1.83, "volume_Å3_per_atom": 9.48, "magnetic_order": "none", "covalent_groups_of_non_metals_per_formula_unit": {"C4N8O6": 1, "NH4": 2}, "dimensions_of_bonding": 0, "is_polar": false, "nearest_neighbours_Å": {"H–N": 1.02, "O–N": 1.22, "C–N": 1.31, "N–N": 1.32}, "neighbours": {"C1 and C3": "1 N at 1.31 to 1.33 Å and 2 C at 1.43 to 1.46 Å", "C2 and C4": "2 N at 1.34 to 1.39 Å and 1 C at 1.43 to 1.46 Å", "H1": "1 N at 1.03 Å, facing 1 O at 1.96 Å (N–H···O 163°)", "H2, H6 and H7": "1 N at 1.04 to 1.05 Å, facing 1 N at 1.82 to 1.95 Å (N–H···N 163 to 170°)", "H3, H4 and H8": "1 N at 1.02 Å, facing 1 O at 2.09 to 2.12 Å (N–H···O 132 to 161°)", "H5": "1 N at 1.02 Å, facing 1 N at 2.17 Å (N–H···N 146°)", "O1, O2, O4, O5 and O6": "1 N at 1.22 to 1.26 Å", "O3": "2 N at 1.35 and 1.47 Å (108° apart)", "N1": "2 O at 1.22 and 1.47 Å and 1 C at 1.33 Å", "N2 and N4": "2 O at 1.24 to 1.26 Å and 1 C at 1.38 to 1.39 Å", "N3": "1 C at 1.31 Å and 1 O at 1.35 Å (C–N–O 108°)", "N5 and N6": "1 N at 1.33 Å and 1 C at 1.34 Å (N–N–C 104 to 105°)", "N7 and N9": "4 H at 1.02 to 1.05 Å", "N8 and N10": "2 N at 1.32 to 1.33 Å (109 to 110° apart)"}, "lowest_mixture_of_other_formulas": [{"formula": "C3H3O3N3", "space_group": "C2/c", "share_of_atoms": 0.429, "formation_energy_eV_per_atom": -0.711, "structure_is_from": "the Materials Project"}, {"formula": "NH4HCO3", "space_group": "Pccn", "share_of_atoms": 0.357, "formation_energy_eV_per_atom": -0.965, "structure_is_from": "the Materials Project"}, {"formula": "N2", "space_group": "P4_2/mnm", "share_of_atoms": 0.214, "formation_energy_eV_per_atom": -0.047, "structure_is_from": "the Materials Project"}], "energy_above_that_mixture_meV_per_atom": 534}, "measured": ["Measured at 150 K: a = 7.456 Å, b = 8.591 Å, c = 9.901 Å, α = 73.60°, β = 83.43° and γ = 65.47° (Liu et al., Dalton transactions, 2018; COD 7047925). The relaxed volume is 4.0% smaller. In the measured cell, the relaxed fractional coordinates put every atom but H within 0.09 Å of its measured place, and every H within 0.22 Å. A measured place of H is often rough, above all where it was found with X-rays, which hardly see H and put it too near the atom that it is bonded to.", "Measured: volume 9.88 Å³/atom (150 K, diffraction)."], "notes_on_the_results": {"notes": ["DFT reaches this structure both by itself and after a learned potential has taken the relaxation's first steps. No distortion of lower symmetry was looked for, except any that an order of spins or orbitals brings, so the crystal may be unstable against one.", "The strongest bonds, judged by their lengths, form separate C₄O₆N₈ and NH₄ groups, and the shortest contact between those is H–N at 1.82 Å. Between atoms other than H it is O–N at 2.73 Å.", "Another structure of this formula, in space group P2_1/c, made of separate C₄H₄O₄N₁₀ and H₂O groups, lies 147 meV per atom below the crystal. That structure has a formation energy of −0.273 eV per atom and 9.1 Å³ per atom, and is listed with 56 atoms in its primitive cell. On its own mesh of k-points, that structure's gap is 3.3 eV in r²SCAN+rVV10.", "The relaxed crystal is itself among the listed phases, and the Materials Project or the COD lists a sample in its space group.", "No moments survive from a start with parallel spins.", "The band gap is direct, at the zone-boundary point k = (0.5, 0, 0). The conduction bands are as low at the zone-boundary point k = (0.5, 0.5, 0), to within 0.01 eV. Here k is in the reciprocal axes of the conventional cell."]}, "run_times": {"relaxation_and_ground_state": ["The learned potential PET-MAD, first guess at the structure, which DFT may not use (56 atoms): 43 s on 4 vCPUs (AMD EPYC).", "r²SCAN+rVV10 single point, 2 runs (56 atoms, 18 k-points, spin-polarised): 12 to 17 s each on 16 vCPUs.", "r²SCAN+rVV10 relaxation, 4 runs (56 atoms): from 13 s (18 k-points, 5 steps) to 39 s (18 k-points, 16 steps) on 16 vCPUs (AMD EPYC), summing to 93 s.", "r²SCAN+rVV10 single point with band energies, 3 runs (56 atoms, 18 k-points): from 8 s (bands at 15 k-points) to 21 s (bands at 86 k-points) on 16 vCPUs, summing to 49 s.", "Together these used 48 vCPU-minutes."]}}